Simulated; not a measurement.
{"material": "amorphous SiO₂/largely crystalline HfO₂ with an oxide layer of 75% Ca and 25% P", "family": "dipole layers between amorphous silica and largely crystalline hafnia", "design": {"dopant": "P", "codopant": "Ca", "share": 75}, "added_cations_1e14_per_cm2": {"Ca": 5.44, "P": 1.81}, "method": "Learned potentials made this structure. NEP89 quenched the two films, and PET-MAD relaxed them, and then, with every mass set to 25 u, melted the middle of the stack at 5000 K, held it at 3200 K for 4.5 ps, cooled it to 1400 K in 9 ps and then to 100 K, and relaxed it. r²SCAN at 500 eV (PAW, Γ point, dipole correction) then relaxed it for up to 12 steps, towards 0.12 eV/Å. Atoms tagged 0 stayed where the potentials put them, and those tagged 2 moved as one body. The undoped stacks' and crystalline oxides' values were calculated beforehand in the DFT code, with the same PAW files. A threshold shift is the vacuum step of a blank, which is the same stack with a layer of HfO₂, less this stack's. In trials with P alone, no chain of bonds joined the silica to the hafnia in 3 of 16 cells. The shift of such a cell is that of two separate faces with the oxide between them, and not of a bonded gate stack.", "check_against_measurements": "This method missed its check: for six elements, differences between mean shifts were 0.32 V off, where 0.25 was allowed and predicting no change gives 0.44. That supports a large change's direction, and not its size. The other quantities are unchecked. No measured shift was compared for Ca. No measured shift was compared for P.", "limits": "There is no silicon channel, gate metal or fixed charge, and the layer was put at the interface by hand. The potentials have no explicit long-range electrostatics. PET-MAD's energies favour large dipoles more than r²SCAN's do, so it probably exaggerates differences between layers. The slab's free faces can set its gap. The melt's height is fixed by an assumed volume for each oxide, which the added thickness mostly repeats.", "note": "This is one small glass. Its step scatters from glass to glass by 0.6 to 1.2 V, depending on the layer, so only the mean of many is a prediction. A state's shares are as the DFT code divides it among the atoms, and another division would give other shares.", "zero_of_the_shifts": "The blank only adds HfO₂ to HfO₂, which should shift nothing, yet its vacuum step lies 0.26 ± 0.05 V from that of the stack with no layer, for an unknown cause. So the zero of these shifts is unsure by about that much, and those from the blank were mostly more negative than the measured ones.", "threshold_shift_of_all_cells_V": {"mean": -0.69, "standard_error": 0.088, "cells": 128, "mean_from_the_stack_with_no_layer": -0.425}, "r2SCAN": {"vacuum_step_hafnia_less_silica_eV": 0.365, "slab_gap_eV": 3.615, "highest_filled_state_shares": {"O": 0.95, "Si": 0.0, "Hf": 0.04, "Ca": 0.0, "P": 0.0}, "lowest_empty_state_shares": {"O": 0.68, "Si": 0.29, "Hf": 0.01, "Ca": 0.02, "P": 0.0}, "threshold_shift_V": -1.949, "largest_force_left_eV_per_angstrom": 0.106, "dopants": {"Ca": {"effective_coordination_number": 5.02, "oxygen_bond_angstrom": 2.335, "share_of_its_oxygens_on_Si": 0.3, "share_of_its_oxygens_on_Hf": 0.57}, "P": {"effective_coordination_number": 3.95, "oxygen_bond_angstrom": 1.537, "share_of_its_oxygens_on_Si": 0.25, "share_of_its_oxygens_on_Hf": 0.25}}, "Si_O_Si_bridges": 44, "oxygens_on_one_Si": 8, "O_O_bonds": 0}, "structure_from_the_learned_potentials": {"cell_angstrom": [10.5, 10.5, 29.0], "elements": "O O Si O O O O Si O O O Si O O O Si O Si Si O O O O O O O Si O Si Si O O O Si O O Si O Si O Si O O O O Si O O Si O Si O O O O Si O O Si O O Si Si O O Si Si O Si Si O O O Hf O Hf O Hf Hf Hf Hf Hf O O O O O Hf O O O O O O O Hf O Hf O Hf O Hf O O Hf O Hf O Hf O O O Hf O O O O Hf O O O O O Hf O Hf Hf O O O Hf O Hf O O O O Hf O Hf O O O O Ca Ca P O O P O Ca O O O O Ca Ca O O Ca O O", "tags": "0111011001111001111101001101100101010000011001100000110001111011000011011112221212222212111212112221222111221211112221221212112112111111222221211111111111111111111", "positions_angstrom": [[8.967, 6.445, 8.283], [8.843, 1.225, 13.426], [1.994, 5.652, 11.63], [5.044, 6.833, 9.811], [9.405, 0.626, 8.169], [8.57, 6.42, 12.73], [9.228, 4.94, 10.421], [9.169, 3.607, 6.414], [5.308, 5.463, 5.455], [7.485, 2.885, 12.012], [7.893, 9.147, 12.446], [7.544, 7.679, 13.1], [2.566, 6.993, 10.892], [7.286, 8.563, 8.046], [1.901, 3.538, 7.696], [1.027, 8.973, 13.98], [7.265, 0.476, 9.598], [2.114, 4.429, 9.061], [8.844, 0.029, 9.576], [2.794, 9.497, 9.884], [4.008, 9.13, 7.535], [3.732, 4.613, 9.124], [6.119, 5.39, 7.888], [0.86, 5.498, 8.956], [5.302, 9.985, 14.025], [5.777, 7.785, 17.765], [3.455, 10.267, 8.531], [9.656, 3.94, 12.857], [2.726, 8.592, 11.261], [6.698, 5.622, 6.336], [3.082, 10.198, 5.374], [9.419, 0.359, 11.08], [2.336, 0.606, 7.707], [9.04, 10.319, 12.59], [7.866, 4.524, 5.989], [2.703, 5.3, 13.011], [9.377, 0.523, 6.542], [7.292, 7.122, 5.98], [1.704, 3.716, 6.093], [3.676, 7.601, 5.24], [1.979, 0.696, 6.112], [1.636, 8.85, 12.439], [6.15, 7.089, 12.356], [3.804, 6.419, 7.42], [4.608, 0.813, 9.054], [6.101, 3.587, 11.566], [5.692, 0.168, 11.572], [8.884, 2.026, 6.09], [8.414, 7.812, 8.957], [9.402, 3.874, 7.999], [4.685, 5.792, 8.611], [0.396, 0.261, 5.964], [1.964, 4.233, 10.725], [3.521, 0.71, 12.648], [2.661, 4.949, 5.53], [9.754, 5.168, 8.904], [0.123, 4.007, 5.732], [0.453, 5.996, 12.062], [8.459, 2.814, 13.274], [6.494, 4.975, 10.82], [7.607, 7.315, 10.271], [7.172, 8.71, 6.412], [9.486, 5.32, 11.961], [5.618, 2.556, 10.413], [8.358, 9.813, 6.044], [4.127, 9.036, 5.919], [3.829, 6.07, 5.837], [2.122, 2.226, 5.536], [6.299, 6.564, 10.802], [5.815, 0.982, 10.143], [5.762, 9.239, 5.746], [9.386, 8.97, 9.45], [9.313, 2.066, 16.792], [5.744, 0.258, 19.207], [1.735, 5.714, 17.583], [3.874, 9.487, 22.225], [0.372, 5.606, 23.705], [2.121, 1.65, 23.329], [5.929, 8.674, 15.985], [7.37, 4.243, 22.235], [8.5, 3.881, 16.462], [2.122, 6.902, 23.333], [9.112, 5.653, 21.754], [7.374, 8.051, 23.76], [9.11, 0.402, 21.742], [0.372, 8.048, 23.756], [4.259, 9.443, 20.012], [0.372, 4.24, 22.231], [7.193, 9.44, 19.978], [9.153, 3.973, 18.393], [5.503, 10.315, 17.202], [5.625, 8.372, 21.945], [5.256, 5.518, 18.961], [2.121, 5.652, 21.75], [7.359, 4.318, 20.198], [0.316, 7.078, 16.914], [7.369, 2.798, 23.758], [7.371, 9.489, 22.226], [9.118, 3.126, 21.942], [9.048, 5.436, 19.701], [9.121, 8.372, 21.942], [0.371, 9.488, 22.227], [7.366, 0.356, 23.7], [0.568, 2.016, 19.578], [5.711, 7.269, 19.684], [0.403, 9.206, 20.095], [9.118, 1.652, 23.328], [5.62, 3.126, 21.944], [2.257, 9.07, 19.273], [5.623, 5.655, 21.752], [2.574, 0.363, 18.421], [7.73, 7.012, 19.591], [9.225, 1.913, 18.859], [1.779, 8.463, 17.463], [3.873, 0.353, 23.698], [2.123, 3.123, 21.939], [0.372, 2.796, 23.751], [9.085, 8.707, 19.162], [5.619, 0.403, 21.74], [3.872, 8.047, 23.756], [7.176, 1.779, 19.214], [2.122, 8.373, 21.941], [9.286, 0.02, 18.382], [5.623, 6.902, 23.338], [4.62, 1.962, 19.287], [2.478, 2.194, 19.247], [5.62, 1.649, 23.328], [0.366, 4.621, 20.219], [3.266, 4.084, 19.909], [0.364, 0.355, 23.698], [5.926, 3.588, 19.0], [6.668, 3.886, 17.225], [1.999, 5.576, 19.559], [3.786, 2.163, 15.345], [10.317, 6.892, 18.979], [9.273, 8.369, 17.138], [7.369, 5.606, 23.716], [9.121, 6.903, 23.338], [3.869, 2.795, 23.758], [3.872, 4.239, 22.232], [2.119, 0.4, 21.746], [2.563, 2.972, 17.381], [3.872, 5.605, 23.707], [3.219, 7.196, 19.496], [3.139, 2.815, 13.135], [4.679, 5.817, 13.987], [4.648, 10.217, 12.682], [10.015, 9.53, 13.611], [5.075, 3.871, 12.738], [2.958, 3.314, 15.926], [7.257, 7.802, 14.667], [9.992, 10.472, 16.221], [7.875, 3.377, 14.62], [4.142, 8.838, 12.075], [0.854, 7.563, 14.818], [3.744, 4.639, 15.804], [0.741, 5.276, 14.396], [3.873, 6.443, 17.226], [9.728, 5.475, 16.077], [4.426, 7.667, 15.418], [3.301, 0.136, 16.249], [1.557, 10.109, 14.975], [1.705, 3.397, 15.023]]}, "structure_after_r2SCAN": {"cell_angstrom": [10.5, 10.5, 29.0], "elements": "O O Si O O O O Si O O O Si O O O Si O Si Si O O O O O O O Si O Si Si O O O Si O O Si O Si O Si O O O O Si O O Si O Si O O O O Si O O Si O O Si Si O O Si Si O Si Si O O O Hf O Hf O Hf Hf Hf Hf Hf O O O O O Hf O O O O O O O Hf O Hf O Hf O Hf O O Hf O Hf O Hf O O O Hf O O O O Hf O O O O O Hf O Hf Hf O O O Hf O Hf O O O O Hf O Hf O O O O Ca Ca P O O P O Ca O O O O Ca Ca O O Ca O O", "tags": "0111011001111001111101001101100101010000011001100000110001111011000011011112221212222212111212112221222111221211112221221212112112111111222221211111111111111111111", "positions_angstrom": [[8.967, 6.445, 8.283], [8.813, 1.262, 13.407], [2.1, 5.638, 11.619], [5.056, 6.84, 9.798], [9.405, 0.626, 8.169], [8.669, 6.469, 12.658], [9.302, 4.984, 10.441], [9.169, 3.607, 6.414], [5.308, 5.463, 5.455], [7.598, 2.846, 11.803], [7.915, 9.188, 12.314], [7.64, 7.715, 13.004], [2.608, 6.99, 10.848], [7.286, 8.563, 8.046], [1.901, 3.538, 7.696], [1.097, 9.152, 13.796], [7.273, 0.438, 9.503], [2.112, 4.431, 9.062], [8.848, 0.023, 9.555], [2.785, 9.481, 9.813], [4.008, 9.13, 7.535], [3.733, 4.612, 9.104], [6.119, 5.39, 7.888], [0.86, 5.498, 8.956], [5.354, 10.071, 13.884], [5.764, 8.068, 17.478], [3.455, 10.267, 8.531], [9.718, 3.907, 12.808], [2.783, 8.591, 11.179], [6.698, 5.622, 6.336], [3.082, 10.198, 5.374], [9.427, 0.437, 11.022], [2.336, 0.606, 7.707], [9.029, 10.379, 12.514], [7.866, 4.524, 5.989], [2.922, 5.29, 12.926], [9.377, 0.523, 6.542], [7.292, 7.122, 5.98], [1.704, 3.716, 6.093], [3.676, 7.601, 5.24], [1.979, 0.696, 6.112], [1.668, 8.974, 12.264], [6.223, 7.081, 12.338], [3.804, 6.419, 7.42], [4.608, 0.813, 9.054], [6.189, 3.55, 11.433], [5.763, 0.248, 11.5], [8.884, 2.026, 6.09], [8.414, 7.812, 8.957], [9.402, 3.874, 7.999], [4.685, 5.792, 8.611], [0.396, 0.261, 5.964], [1.985, 4.225, 10.708], [3.544, 0.728, 12.497], [2.661, 4.949, 5.53], [9.754, 5.168, 8.904], [0.123, 4.007, 5.732], [0.587, 5.964, 12.138], [8.454, 2.864, 13.159], [6.525, 4.987, 10.761], [7.61, 7.336, 10.258], [7.172, 8.71, 6.412], [9.608, 5.328, 11.993], [5.728, 2.6, 10.208], [8.358, 9.813, 6.044], [4.127, 9.036, 5.919], [3.829, 6.07, 5.837], [2.122, 2.226, 5.536], [6.318, 6.566, 10.786], [5.863, 1.011, 10.054], [5.762, 9.239, 5.746], [9.396, 8.968, 9.44], [9.312, 2.406, 16.429], [5.798, 0.552, 18.827], [1.733, 5.972, 17.177], [3.936, 9.814, 21.816], [0.434, 5.932, 23.295], [2.183, 1.977, 22.919], [5.976, 8.855, 15.678], [7.431, 4.57, 21.826], [8.503, 4.214, 16.131], [2.184, 7.229, 22.924], [9.174, 5.98, 21.344], [7.436, 8.377, 23.35], [9.171, 0.729, 21.332], [0.433, 8.375, 23.346], [4.307, 9.696, 19.639], [0.433, 4.566, 21.821], [7.252, 9.758, 19.614], [9.205, 4.291, 18.02], [5.542, 10.54, 16.859], [5.686, 8.699, 21.535], [5.282, 5.815, 18.613], [2.182, 5.979, 21.34], [7.409, 4.631, 19.792], [0.323, 7.404, 16.614], [7.431, 3.124, 23.348], [7.433, 9.815, 21.816], [9.18, 3.453, 21.532], [9.088, 5.768, 19.31], [9.182, 8.699, 21.532], [0.432, 9.814, 21.817], [7.428, 0.682, 23.29], [0.537, 2.307, 19.341], [5.751, 7.544, 19.38], [0.438, 9.535, 19.716], [9.179, 1.979, 22.918], [5.682, 3.453, 21.534], [2.298, 9.278, 18.98], [5.685, 5.981, 21.342], [2.541, 0.616, 18.22], [7.768, 7.333, 19.221], [9.237, 2.249, 18.513], [1.921, 8.724, 17.131], [3.935, 0.68, 23.289], [2.185, 3.45, 21.529], [0.434, 3.123, 23.341], [9.116, 9.06, 18.821], [5.68, 0.73, 21.33], [3.934, 8.374, 23.346], [7.197, 2.095, 18.846], [2.184, 8.7, 21.532], [9.298, 0.362, 18.019], [5.685, 7.228, 22.928], [4.639, 2.195, 18.932], [2.474, 2.341, 19.201], [5.681, 1.975, 22.919], [0.425, 4.933, 19.81], [3.421, 4.335, 19.604], [0.425, 0.682, 23.288], [5.904, 3.882, 18.68], [6.674, 4.235, 16.902], [2.1, 5.751, 19.156], [3.847, 2.277, 15.377], [10.348, 7.241, 18.631], [9.314, 8.716, 16.787], [7.43, 5.933, 23.306], [9.182, 7.23, 22.928], [3.93, 3.122, 23.348], [3.934, 4.566, 21.822], [2.18, 0.727, 21.336], [2.492, 3.231, 17.328], [3.933, 5.932, 23.298], [3.237, 7.414, 19.161], [3.184, 2.797, 13.12], [4.951, 5.653, 13.953], [4.688, 10.266, 12.546], [10.04, 9.589, 13.473], [5.167, 3.729, 12.623], [2.942, 3.403, 15.877], [7.411, 7.916, 14.562], [9.947, 10.842, 15.848], [7.719, 3.566, 14.359], [4.223, 8.875, 11.941], [1.04, 7.755, 14.615], [3.664, 4.76, 15.65], [1.16, 5.441, 14.522], [3.885, 6.733, 16.923], [9.754, 5.796, 15.741], [4.592, 7.69, 15.07], [3.268, 0.216, 16.119], [1.592, 10.371, 14.691], [1.719, 3.359, 14.923]]}, "run_times": ["melt and quench of 2 cells with the learned potential PET-MAD, 64 runs (163 atoms): 2,156 to 5,299 s each on 4 vCPUs (AMD EPYC, Intel Xeon).", "r²SCAN relaxation, 128 runs (163 atoms): 114 to 1,486 s each on 16 vCPUs (AMD EPYC, Intel Xeon).", "HSE06 single point, 4 runs (163 atoms): 415 to 686 s each on 16 vCPUs (AMD EPYC, Intel Xeon)."]}